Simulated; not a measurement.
{"title": "Sn dissolved in PtAl₂", "series": ["Guests in PtAl₂, on the Al site", "Guests in PtAl₂, on the Pt site", "Sn in intermetallic compounds, on a host atom's site"], "method": "Plane-wave PAW DFT in our DFT code, in a neutral periodic cell of the ideal crystal, of fixed size, at 0 K, with no zero-point energy or spin–orbit coupling. The learned potential PET-OMat-S 1.0 proposed starting structures, and gives none of the values. r²SCAN relaxed them with quicker settings: a 2×2×2 k-mesh, a smearing of 0.2 eV, coarser grids, larger cores for a host's late metals, and plane waves that fade out around 390 eV. r²SCAN's energies are single points at those structures, on a 6×6×6 mesh (interpolated from a coarser one) with that cutoff at 570 eV and a search for lower electronic and magnetic states, and are extrapolated from a smearing of 0.1 eV to none. PBEsol, RPBE and optB86b-vdW gave single points on the coarse mesh, with spin only where r²SCAN has moments and with those structures stretched to each one's own lattice, and take r²SCAN's correction for the mesh.", "definitions": "A solution energy is that of putting one guest atom in the crystal, and is positive where that costs energy. The guest comes from white (β) Sn. A removed host atom goes to a reservoir at either of two limits. Each is where the host meets that pure element (face-centred cubic Pt; face-centred cubic Al) or, if that comes first, where the other element's vacancies cost nothing. Each method has its own limits, which are named as in r²SCAN. These are outer bounds, which ignore antisites, the host's other compounds and any that the guest would form. A relaxation volume is by how much the defect would swell a free crystal, from the cell's pressure. The strain energy is roughly what that swelling would take off the solution energy, and hasn't been taken off. A route's highest saddle includes the making of any vacancy, and so is its activation energy in equilibrium, along its easiest direction. Routes and sites that aren't listed aren't compared, and may be lower.", "known_errors": "These solution energies haven't been checked against measurements. In compounds, activation energies were on average 51% off the measured ones, and 9 of 10 were too high. That misses our mark for the values. In tests, a final mesh 1.6 times as dense moved 9 solution energies by 0.03 eV on average (0.9% of their size, and 0.06 eV at most). Cells of twice the size moved 15 solution energies by 0.05 eV on average (1.4% of their size, and 0.19 eV at most). VASP in our DFT code's place moved 9 solution energies by 0.01 eV on average (0.3% of their size, and 0.03 eV at most).", "host": {"name": "PtAl₂", "structure": "fluorite", "space_group": "Fm-3m (225)", "r²SCAN lattice constants, Å": [5.906, 5.906, 5.906], "r²SCAN bulk modulus, GPa": 141, "supercell": "96 sites, at least 11.81 Å from their images", "formation energy, eV per atom": {"r²SCAN": -0.97, "PBEsol": -0.87, "RPBE": -0.88, "optB86b-vdW": -0.88}, "r²SCAN mean Bader charges, e": {"Pt": -4.03, "Al": 2.02}, "r²SCAN chemical potentials, in eV from the pure elements'": {"Pt-rich": {"Pt": 0.0, "Al": -1.45}, "Al-rich": {"Pt": -2.9, "Al": 0.0}}}, "sites": {"on the Pt site": {"solution energy, eV": {"against pure Pt": {"r²SCAN": 2.83, "PBEsol": 2.69, "RPBE": 2.76, "optB86b-vdW": 2.76}, "Pt-rich": {"r²SCAN": 2.83, "PBEsol": 2.69, "RPBE": 2.76, "optB86b-vdW": 2.76}, "Al-rich": {"r²SCAN": -0.07, "PBEsol": 0.09, "RPBE": 0.13, "optB86b-vdW": 0.11}}, "agreement": "r²SCAN, PBEsol, RPBE and optB86b-vdW put its value against pure Pt from 2.69 to 2.83 eV, a spread of 5% of r²SCAN's value.", "in r²SCAN": {"guest's nearest atoms' distances, Å": {"Al": [2.76, 2.76, 2.76, 2.76, 2.76, 2.76, 2.76, 2.76]}, "guest's Bader charge, e": -2.41, "guest's Bader volume, Å³": 37.2, "guest's moment, μB": 0.0, "relaxation volume, Å³": 12.7, "those distances in the perfect crystal, Å": {"Al": [2.56, 2.56, 2.56, 2.56, 2.56, 2.56, 2.56, 2.56]}, "guest's distance from the site, Å": 0.0, "largest move of a host atom, Å": 0.2, "strain energy of the fixed cell, eV": 0.04, "atoms around the guest (x y z from it, Å)": "Al 1.59 -1.59 -1.59; Al -1.59 -1.59 -1.59; Al -1.59 1.59 1.59; Al -1.59 -1.59 1.59; Al -1.59 1.59 -1.59; Al 1.59 -1.59 1.59; Al 1.59 1.59 -1.59; Al 1.59 1.59 1.59"}}, "on the Al site": {"solution energy, eV": {"against pure Al": {"r²SCAN": 0.76, "PBEsol": 0.71, "RPBE": 0.79, "optB86b-vdW": 0.85}, "Pt-rich": {"r²SCAN": -0.69, "PBEsol": -0.59, "RPBE": -0.53, "optB86b-vdW": -0.48}, "Al-rich": {"r²SCAN": 0.76, "PBEsol": 0.71, "RPBE": 0.79, "optB86b-vdW": 0.85}}, "agreement": "r²SCAN, PBEsol, RPBE and optB86b-vdW put its value against pure Al from 0.71 to 0.85 eV, a spread of 18% of r²SCAN's value.", "in r²SCAN": {"guest's nearest atoms' distances, Å": {"Pt": [2.65, 2.65, 2.65, 2.65], "Al": [2.99, 2.99, 2.99, 3.0, 3.0, 3.0]}, "guest's Bader charge, e": 0.55, "guest's Bader volume, Å³": 19.7, "guest's moment, μB": 0.0, "relaxation volume, Å³": 7.5, "those distances in the perfect crystal, Å": {"Pt": [2.56, 2.56, 2.56, 2.56], "Al": [2.95, 2.95, 2.95, 2.95, 2.95, 2.95]}, "guest's distance from the site, Å": 0.0, "largest move of a host atom, Å": 0.1, "strain energy of the fixed cell, eV": 0.01, "atoms around the guest (x y z from it, Å)": "Pt -1.53 -1.53 1.53; Pt -1.53 1.53 -1.53; Pt 1.53 -1.53 -1.53; Pt 1.53 1.53 1.53; Al -2.99 0.00 0.00; Al 0.00 0.00 -2.99; Al 0.00 -2.99 0.00; Al 0.00 3.00 0.00; Al 0.00 0.00 3.00; Al 3.00 0.00 0.00"}}}, "compared": {"Pt-rich": {"lowest of these sites": {"r²SCAN": "Al site", "PBEsol": "Al site", "RPBE": "Al site", "optB86b-vdW": "Al site"}, "each route's highest saddle over the guest on its lowest site, eV": {"by Al vacancies": {"r²SCAN": 1.9, "PBEsol": 1.99, "RPBE": 1.51, "optB86b-vdW": 1.73}}}, "Al-rich": {"lowest of these sites": {"r²SCAN": "Pt site", "PBEsol": "Pt site", "RPBE": "Pt site", "optB86b-vdW": "Pt site"}, "each route's highest saddle over the guest on its lowest site, eV": {"by Al vacancies": {"r²SCAN": 4.18, "PBEsol": 3.9, "RPBE": 3.49, "optB86b-vdW": 3.79}}}}, "run_times": ["r²SCAN relaxation of the perfect supercell, in our DFT code (96 atoms): 54 s on 16 vCPUs (Intel Xeon).", "r²SCAN single points at the full cutoff, on the fine mesh with a search for lower electronic states, and on the coarse mesh, in our DFT code, 3 runs (96 atoms): 26 to 34 s each on one H100.", "single points in PBEsol, RPBE, optB86b-vdW, in our DFT code, 3 runs (96 atoms): 12 to 14 s each on one H100.", "relaxations of a reference crystal or molecule in each functional, in our DFT code, 8 runs (1 to 4 atoms): 6 to 42 s each on 8 vCPUs (AMD EPYC).", "a search for single sites' forms with the learned potential PET-OMat-S 1.0, which only proposes structures, 2 runs (96 atoms): 56 to 65 s each on 4 vCPUs (AMD EPYC).", "r²SCAN relaxations of one site, in our DFT code, 2 runs (96 atoms): 36 to 44 s each on 8 vCPUs (AMD EPYC 9755)."]}